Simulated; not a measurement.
{"material": "Fm-3m NbN(100) on R32 Ni₃S₂(10-11)", "family": "joints between two conductors", "design": {"substrate": "Ni3S2", "film": "NbN", "fit": 1}, "method": "One abrupt interface between two stoichiometric slabs in vacuum, at 0 K, with the film strained to the substrate. Each crystal was relaxed beforehand in r²SCAN+rVV10 in VASP. The learned potential PET-MAD ranked its faces and endings, and with D3 chose the arrangement, and but for a ferromagnet set the film's thinning and inner displacements and each slab's far face, which DFT holds as they are. r²SCAN+rVV10 in our DFT code (PAW, 480 eV, dipole correction) relaxed up to 6 Å on each side of the interface, and the same atoms of each slab alone, for up to three pairs of endings. The values are those of the pair with the highest work of separation less what its two cuts cost in the potential.", "check_against_measurements": {"summary": "The works were compared with published values for 30 pairs. The 6 pairs of solid elements, whose values rest on estimated surface energies, were 0.27 J/m² off (root mean square), but the 24 of a metal on a carbide, nitride or boride, mostly measured as liquid drops and then raised by 28% (the median by which the solid metals' calculated surface energies exceed their liquids' measured surface tensions), were 1.3 J/m² too high on average, and their differences hardly beat predicting none (1.15 against 1.26 J/m²). The work functions of 41 faces, nearly all of elements, were 0.31 eV off, and 0.11 eV too low on average. Works between other compounds, and the distance, are unchecked. About a fifth of the library was added after this comparison: most of its magnets, ordered alloys and semimetals, every crystal of over 24 atoms, and those with Pr, Nd or a noble gas.", "properties": {"work of separation": {"bar": "missed, with an error in a change of 1.18 J/m², against a bar of 0.45 and 1.44 for predicting no change", "least_change_taken_as_resolved": "1.45 J/m²"}, "contact potential": {"bar": "missed, with an error in a change of 0.41 eV, against a bar of 0.30 and 0.82 for predicting no change", "least_change_taken_as_resolved": "0.45 eV"}}}, "warnings": ["Nothing tests whether the two crystals would react, or whether this interface could be grown. Other faces, endings or oxygen contents can give very different values."], "substrate": {"formula": "Ni3S2", "space_group": "R32", "lattice_lengths_A": [5.659, 5.659, 7.032], "face": "(10-11)", "cells_in_the_ending": 1, "outer_planes_before_relaxing": "NiS, Ni at 1.0 Å, NiS at 2.0 Å", "bare_work_function_eV": 4.7}, "film": {"formula": "NbN", "space_group": "Fm-3m", "lattice_lengths_A": [4.404, 4.404, 4.404], "face": "(100)", "cells_in_the_ending": 1, "outer_planes_before_relaxing": "NbN, NbN at 2.2 Å", "bare_work_function_eV": 2.99}, "fit": "8 cells of NbN(100) on 5 of Ni₃S₂(10-11), with [010] along [2-31-1], in 80.9 Å² and 171 atoms; the film is strained by +2.6% and +1.6% in the plane and −0.5% along its normal", "values": {"work_of_separation_J_per_m2": 1.58, "shortest_distance_across_A": 1.88, "contact_potential_eV": -1.71}, "standard_errors": {}, "definitions": {"work_of_separation_J_per_m2": "The energy to part the interface into two relaxed slabs, with the film still strained.", "shortest_distance_across_A": "The shortest distance between an atom of the substrate and one of the film.", "contact_potential_eV": "The film's work function less the substrate's, on the bare faces that join."}, "search": ["the learned potential PET-MAD, with D3's dispersion, relaxed 32 placings, and has a work of separation of 1.59 J/m² for this one", "Ni₃S₂ ends, before relaxing and in one cell of its face, in NiS, Ni at 1.0 Å, NiS at 2.0 Å", "NbN ends, before relaxing and in one cell of its face, in NbN, NbN at 2.2 Å"], "other_endings": [], "bonding": "shortest distance across 1.88 Å (N–Ni, the film's atom first); contacts within 1.17 times their covalent radii and 0.7 Å of both atoms' shortest: N–Ni 2.5 per nm² at 1.88–2.02 Å, Nb–S 7.4 per nm² at 2.51–2.78 Å, Nb–Ni 8.7 per nm² at 2.58–3.32 Å", "structure": {"cell_A": [[-8.004, 4.021, 0.0], [-4.099, -8.042, 0.0], [0.0, 0.0, 38.4]], "symbols": "Ni S Ni S Ni Ni S Ni S Ni Ni S Ni S Ni Ni S Ni S Ni Ni S Ni S Ni Ni S Ni S Ni Ni S Ni S Ni Ni S Ni S Ni Ni S Ni S Ni Ni S Ni S Ni Ni S Ni S Ni Ni S Ni S Ni Ni S Ni S Ni Ni S Ni S Ni Ni S Ni S Ni Nb N Nb N Nb N Nb N Nb N Nb N Nb N Nb N Nb N Nb N Nb N Nb N Nb N Nb N Nb N Nb N Nb N Nb N Nb N Nb N Nb N Nb N Nb N Nb N Nb N Nb N Nb N Nb N Nb N Nb N Nb N Nb N Nb N Nb N Nb N Nb N Nb N Nb N Nb N Nb N Nb N Nb N Nb N Nb N Nb N Nb N Nb N Nb N", "substrate_atoms": 75, "positions_from_the_learned_potential_A": [[-5.07, -3.8, 7.61], [-7.07, -2.97, 7.48], [-6.98, -0.95, 8.47], [-4.96, -0.92, 9.5], [-7.96, -2.91, 9.57], [-5.03, -3.98, 11.5], [-7.02, -2.98, 11.55], [-6.99, -0.99, 12.53], [-4.99, -0.98, 13.49], [-8.05, -2.97, 13.58], [-5.15, -4.01, 15.45], [-7.09, -2.99, 15.6], [-7.14, -0.93, 16.63], [-5.17, -0.94, 17.5], [-4.27, -2.95, 17.5], [-5.03, 0.22, 7.61], [-7.03, 1.05, 7.48], [-6.94, 3.07, 8.47], [-9.02, -4.94, 9.5], [-7.92, 1.11, 9.57], [-4.99, 0.04, 11.5], [-6.98, 1.04, 11.55], [-6.95, 3.03, 12.53], [-9.04, -4.97, 13.53], [-8.02, 1.04, 13.55], [-5.07, -0.04, 15.46], [-7.04, 0.98, 15.5], [-6.97, 2.89, 16.66], [-9.05, -5.02, 17.53], [-4.13, 1.0, 17.47], [-9.05, 0.22, 7.61], [-3.05, -2.97, 7.48], [-2.96, -0.95, 8.47], [-0.94, -0.92, 9.5], [-3.94, -2.91, 9.57], [-9.01, 0.04, 11.5], [-2.99, -2.98, 11.55], [-2.97, -0.99, 12.53], [-0.97, -0.99, 13.49], [-4.02, -2.97, 13.53], [-9.1, 0.08, 15.59], [-3.1, -2.99, 15.55], [-3.01, -1.02, 16.68], [-0.95, -1.08, 17.46], [-8.53, 0.85, 18.08], [-1.01, 0.22, 7.61], [-3.01, 1.05, 7.48], [-7.02, -4.97, 8.47], [-5.0, -4.94, 9.5], [-3.9, 1.11, 9.57], [-0.97, 0.04, 11.5], [-2.95, 1.04, 11.55], [-7.03, -5.01, 12.53], [-5.04, -5.0, 13.5], [-3.98, 1.05, 13.56], [-1.02, -0.06, 15.46], [-3.0, 0.96, 15.55], [-7.04, -5.03, 16.6], [-5.09, -5.03, 17.59], [-4.22, -7.05, 17.52], [-9.09, -3.8, 7.61], [-11.09, -2.97, 7.48], [-3.0, -4.97, 8.47], [-8.98, -0.92, 9.5], [-3.98, -6.93, 9.57], [-9.05, -3.98, 11.5], [-11.04, -2.98, 11.55], [-3.01, -5.01, 12.53], [-9.02, -0.95, 13.54], [-4.06, -7.0, 13.54], [-9.08, -3.99, 15.59], [-11.11, -3.07, 15.54], [-3.16, -5.05, 16.48], [-9.23, -1.14, 17.46], [-7.99, -2.96, 17.85], [-6.63, -5.46, 30.65], [-3.55, 0.57, 30.92], [-3.56, 0.57, 28.74], [-6.63, -5.46, 28.58], [-6.64, -5.47, 26.42], [-3.56, 0.57, 26.42], [-3.76, 0.51, 24.26], [-6.82, -5.51, 24.31], [-6.5, -5.36, 22.15], [-3.46, 0.66, 22.11], [-3.57, 0.51, 20.04], [-6.7, -5.48, 20.03], [-10.63, -3.45, 30.65], [-7.56, 2.58, 30.92], [-7.56, 2.58, 28.74], [-10.64, -3.45, 28.58], [-10.64, -3.46, 26.42], [-7.57, 2.58, 26.42], [-7.74, 2.52, 24.23], [-10.82, -3.5, 24.28], [-10.49, -3.37, 22.08], [-7.46, 2.67, 21.99], [-7.79, 2.76, 19.79], [-10.68, -3.42, 19.89], [-3.61, -4.46, 30.65], [-4.63, -6.47, 30.92], [-4.63, -6.47, 28.74], [-3.61, -4.45, 28.58], [-3.61, -4.46, 26.42], [-4.64, -6.47, 26.42], [-4.69, -6.26, 24.25], [-3.41, -4.4, 24.29], [-3.71, -4.53, 22.1], [-4.62, -6.59, 22.09], [-4.66, -6.26, 19.98], [-3.44, -4.45, 19.98], [-4.58, -1.44, 30.65], [-5.6, -3.45, 30.92], [-5.61, -3.45, 28.74], [-4.58, -1.44, 28.58], [-4.59, -1.44, 26.42], [-5.61, -3.46, 26.42], [-5.54, -3.63, 24.23], [-4.52, -1.62, 24.31], [-4.6, -1.28, 22.16], [-5.6, -3.33, 22.0], [-5.53, -3.62, 19.79], [-4.54, -1.49, 20.06], [-7.61, -2.45, 30.65], [-8.63, -4.46, 30.92], [-8.63, -4.46, 28.74], [-7.61, -2.44, 28.58], [-7.62, -2.45, 26.42], [-8.64, -4.46, 26.42], [-8.69, -4.25, 24.25], [-7.42, -2.38, 24.22], [-7.72, -2.54, 22.0], [-8.62, -4.61, 22.11], [-8.68, -4.48, 19.95], [-7.49, -2.52, 19.75], [-8.58, 0.57, 30.65], [-9.61, -1.44, 30.92], [-9.61, -1.44, 28.74], [-8.59, 0.57, 28.58], [-8.59, 0.57, 26.42], [-9.62, -1.44, 26.42], [-9.54, -1.63, 24.22], [-8.52, 0.38, 24.26], [-8.56, 0.73, 22.08], [-9.59, -1.29, 22.04], [-9.54, -1.66, 19.93], [-8.47, 0.68, 19.96], [-1.56, -0.44, 30.65], [-2.58, -2.44, 30.92], [-2.58, -2.44, 28.74], [-1.56, -0.43, 28.58], [-1.56, -0.44, 26.42], [-2.59, -2.45, 26.42], [-2.38, -2.38, 24.25], [-1.62, -0.25, 24.31], [-1.54, -0.59, 22.15], [-2.68, -2.52, 22.06], [-2.61, -2.36, 19.98], [-1.64, -0.33, 20.04], [-5.56, 1.57, 30.65], [-6.58, -0.43, 30.92], [-6.58, -0.43, 28.74], [-5.56, 1.58, 28.58], [-5.57, 1.57, 26.42], [-6.59, -0.44, 26.42], [-6.42, -0.37, 24.22], [-5.63, 1.77, 24.31], [-5.59, 1.43, 22.13], [-6.7, -0.53, 21.97], [-6.28, -0.33, 19.88], [-5.59, 1.61, 20.01]], "relaxed_positions_A": [[-5.07, -3.8, 7.61], [-7.07, -2.97, 7.48], [-6.98, -0.95, 8.47], [-4.96, -0.92, 9.5], [-7.96, -2.91, 9.57], [-5.03, -3.98, 11.5], [-7.02, -2.98, 11.55], [-6.99, -0.99, 12.53], [-4.99, -0.98, 13.49], [-8.05, -2.96, 13.58], [-5.11, -3.99, 15.47], [-7.08, -2.98, 15.63], [-7.12, -0.92, 16.65], [-5.12, -0.89, 17.5], [-4.22, -2.94, 17.58], [-5.03, 0.22, 7.61], [-7.03, 1.05, 7.48], [-6.94, 3.07, 8.47], [-9.02, -4.94, 9.5], [-7.92, 1.11, 9.57], [-4.99, 0.04, 11.5], [-6.98, 1.04, 11.55], [-6.95, 3.03, 12.53], [-9.04, -4.97, 13.53], [-8.01, 1.04, 13.55], [-5.09, -0.01, 15.47], [-7.05, 1.0, 15.52], [-6.95, 2.94, 16.62], [-9.04, -5.03, 17.53], [-4.09, 1.01, 17.51], [-9.05, 0.22, 7.61], [-3.05, -2.97, 7.48], [-2.96, -0.95, 8.47], [-0.94, -0.92, 9.5], [-3.94, -2.91, 9.57], [-9.01, 0.04, 11.5], [-2.99, -2.98, 11.55], [-2.97, -0.99, 12.53], [-0.97, -0.98, 13.49], [-4.01, -2.97, 13.54], [-9.1, 0.09, 15.59], [-3.09, -2.98, 15.56], [-3.02, -1.01, 16.66], [-0.95, -1.03, 17.43], [-8.42, 0.97, 18.16], [-1.01, 0.22, 7.61], [-3.01, 1.05, 7.48], [-7.02, -4.97, 8.47], [-5.0, -4.94, 9.5], [-3.9, 1.11, 9.57], [-0.97, 0.04, 11.5], [-2.95, 1.04, 11.55], [-7.03, -5.01, 12.53], [-5.03, -5.0, 13.5], [-3.98, 1.05, 13.56], [-1.01, -0.02, 15.47], [-3.0, 0.99, 15.54], [-7.05, -5.03, 16.59], [-5.08, -4.98, 17.56], [-4.2, -7.05, 17.57], [-9.09, -3.8, 7.61], [-11.09, -2.97, 7.48], [-3.0, -4.97, 8.47], [-8.98, -0.92, 9.5], [-3.98, -6.93, 9.57], [-9.05, -3.98, 11.5], [-11.04, -2.98, 11.55], [-3.01, -5.01, 12.53], [-9.01, -0.96, 13.52], [-4.05, -7.0, 13.54], [-9.08, -3.96, 15.58], [-11.1, -3.03, 15.55], [-3.13, -5.04, 16.54], [-9.17, -1.08, 17.48], [-7.99, -2.96, 17.86], [-6.62, -5.45, 30.65], [-3.55, 0.58, 30.92], [-3.55, 0.58, 28.73], [-6.63, -5.45, 28.57], [-6.63, -5.45, 26.42], [-3.56, 0.58, 26.42], [-3.74, 0.52, 24.24], [-6.8, -5.51, 24.31], [-6.48, -5.35, 22.17], [-3.43, 0.65, 22.11], [-3.54, 0.53, 20.01], [-6.68, -5.49, 20.02], [-10.63, -3.44, 30.65], [-7.55, 2.59, 30.92], [-7.55, 2.59, 28.73], [-10.63, -3.44, 28.57], [-10.63, -3.44, 26.42], [-7.56, 2.59, 26.42], [-7.73, 2.52, 24.25], [-10.8, -3.48, 24.29], [-10.46, -3.4, 22.13], [-7.43, 2.65, 22.03], [-7.66, 2.83, 19.87], [-10.65, -3.43, 19.9], [-3.6, -4.45, 30.65], [-4.62, -6.45, 30.92], [-4.62, -6.45, 28.73], [-3.6, -4.44, 28.57], [-3.61, -4.45, 26.42], [-4.63, -6.46, 26.42], [-4.68, -6.25, 24.25], [-3.4, -4.39, 24.28], [-3.69, -4.48, 22.13], [-4.58, -6.57, 22.1], [-4.64, -6.22, 19.98], [-3.41, -4.47, 19.97], [-4.57, -1.43, 30.65], [-5.6, -3.44, 30.92], [-5.6, -3.44, 28.73], [-4.58, -1.43, 28.57], [-4.58, -1.43, 26.42], [-5.61, -3.44, 26.42], [-5.53, -3.64, 24.26], [-4.51, -1.61, 24.33], [-4.57, -1.29, 22.2], [-5.57, -3.32, 22.02], [-5.52, -3.58, 19.83], [-4.53, -1.47, 20.08], [-7.6, -2.44, 30.65], [-8.62, -4.44, 30.92], [-8.63, -4.44, 28.73], [-7.6, -2.43, 28.57], [-7.61, -2.44, 26.42], [-8.63, -4.45, 26.42], [-8.68, -4.22, 24.27], [-7.4, -2.38, 24.21], [-7.66, -2.53, 21.98], [-8.58, -4.59, 22.12], [-8.65, -4.52, 19.95], [-7.44, -2.46, 19.74], [-8.58, 0.58, 30.65], [-9.6, -1.43, 30.92], [-9.6, -1.43, 28.73], [-8.58, 0.58, 28.57], [-8.58, 0.58, 26.42], [-9.61, -1.43, 26.42], [-9.5, -1.63, 24.24], [-8.52, 0.39, 24.26], [-8.55, 0.76, 22.1], [-9.59, -1.33, 22.08], [-9.5, -1.69, 19.97], [-8.51, 0.62, 20.01], [-1.55, -0.42, 30.65], [-2.57, -2.43, 30.92], [-2.57, -2.43, 28.73], [-1.55, -0.42, 28.57], [-1.56, -0.43, 26.42], [-2.58, -2.44, 26.42], [-2.36, -2.38, 24.27], [-1.59, -0.24, 24.32], [-1.49, -0.56, 22.19], [-2.64, -2.48, 22.06], [-2.7, -2.49, 19.92], [-1.6, -0.42, 20.08], [-5.55, 1.59, 30.65], [-6.57, -0.42, 30.92], [-6.58, -0.42, 28.73], [-5.55, 1.59, 28.57], [-5.56, 1.58, 26.42], [-6.58, -0.43, 26.42], [-6.41, -0.38, 24.23], [-5.61, 1.76, 24.31], [-5.53, 1.44, 22.17], [-6.67, -0.5, 22.05], [-6.32, -0.34, 19.94], [-5.59, 1.63, 20.05]], "largest_force_eV_per_A": 0.048}, "run_times": ["structure search with the learned potential PET-MAD and D3 (171 atoms): 240 s on 16 vCPUs (AMD EPYC).", "r²SCAN+rVV10 relaxation of a slab in our DFT code, 3 runs (75 to 171 atoms): 57 to 510 s each on 16 vCPUs (AMD EPYC).", "r²SCAN+rVV10 single point of a slab in our DFT code, 3 runs (75 to 171 atoms): 85 to 312 s each on 16 vCPUs (AMD EPYC)."]}